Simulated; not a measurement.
{"formula": "YbZr2H7", "space_group": "I4mm", "property": "plasma frequency and Fermi velocity", "method": {"name": "r²SCAN", "program": "The DFT code and BoltzTraP2 26.3.1", "known_error": "In our tests on 28 metals, its plasma frequencies missed the measured ones by 13% in the median and were mostly too high, most of all in the magnets Fe and FeSn, at 1.7 and 2.6 times the measured."}, "notes": ["BoltzTraP2 interpolated the bands from 525 irreducible k-points. The sums over the Fermi surface are at 300 K, without spin–orbit coupling. The plasma frequency is Drude's, unscreened. All electrons are taken to have one mean free path λ, which isn't calculated. Correlations that make electrons heavier are left out.", "The remaining notes are on the crystal's structure and ground state.", "r²SCAN binds trivalent Yb too weakly, by about 0.6 eV for each Yb atom beyond its usual error, and divalent YbCl₂ by 0.4, in our tests against measurement. It also puts Yb's filled 4f levels too high, which narrows the gap of a compound of divalent Yb or closes it."], "caution": "The crystal's structure or ground state is in some doubt; see the notes after the results.", "structure": {"cell": {"a": 3.425, "c": 15.163}, "sites": [["Yb", "2a", 0, 0, 0], ["Zr", "2a", 0, 0, 0.3265], ["Zr", "2a", 0, 0, 0.6667], ["H", "2a", 0, 0, 0.5193], ["H", "4b", 0, 0.5, 0.0987], ["H", "4b", 0, 0.5, 0.2481], ["H", "4b", 0, 0.5, 0.4032]], "relaxed_in": "r²SCAN", "starting_structure": "a guess, made by putting other elements into another crystal's structure, and relaxing or resizing it with learned potentials"}, "values": {"plasma_frequency_eV": 2.7, "rms_fermi_velocity_1e5_m_per_s": 5.25, "resistivity_times_mean_free_path_1e-16_ohm_m2": 36.8, "lowest_plasma_frequency_eV": 0.56, "highest_plasma_frequency_eV": 3.29, "resistivity_times_mean_free_path_along_best_axis_1e-16_ohm_m2": 25.3, "resistivity_times_mean_free_path_along_worst_axis_1e-16_ohm_m2": 414}, "ground_state": {"method": "r²SCAN", "program": "dft", "energy_above_hull_meV_per_atom": 0, "magnetic_order": "none"}, "notes_on_the_results": {"notes": ["The plasma frequency is 3.29 eV in the ab plane and 0.56 along c, with a root mean square of 2.70. On their own k-mesh, these sums have 0.090 states per eV and atom at the Fermi level.", "The resistivity times λ is 25.3 × 10⁻¹⁶ Ω m² in the ab plane and 414 along c, with a harmonic mean of 36.8.", "The remaining notes are on the crystal's structure and ground state.", "Spin–orbit coupling takes the ground state's density of states at the Fermi level from 0.10 to 0.60 per eV per atom. So large a change may come from a sharp peak, and is then unreliable."]}, "run_times": {"this_property": ["r²SCAN single point with band energies (10 atoms, 512 k-points, bands at 87 k-points): 7 s on 4 vCPUs (AMD EPYC).", "r²SCAN single point with band energies, 4 runs (10 atoms, 512 k-points): from 7 s (bands at 320 k-points) to 15 s (bands at 525 k-points) on 16 vCPUs (Intel Xeon), summing to 41 s.", "BoltzTraP2, band interpolation and Boltzmann transport, 3 runs (10 atoms, 10 bands): from 8 s (87 irreducible k-points) to 9 s (525 irreducible k-points) on 4 vCPUs (AMD EPYC), summing to 25 s.", "Together these used 13 vCPU-minutes."]}}